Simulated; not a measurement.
{"formula": "Ca3Al2Si3O12", "space_group": "Ia-3d", "property": "point defect", "of": {"defect": "La on Ca's site"}, "method": {"name": "HSE06 supercell at one k-point, with the atoms held where r²SCAN left them after a search in PBEsol, and corrected for its size", "program": "VASP 6.6.1, with our DFT code for the band gap and the permittivities, and pydefect 0.10.1 for the correction"}, "notes": ["Charges from +1 to −1 were calculated, in a supercell of 80 atoms whose images lie 10.3 Å apart. There, at one mean-value k-point, away from Γ, VASP relaxed ten defect structures with PBEsol, and then, with r²SCAN, the best at each charge that the defect held. A relaxation stops, often at its first step in the second functional, once it is predicted to gain under 4 meV more in the first or 8 meV in the second, and that gain is counted. One that runs out of steps may have up to 50 meV left. The size correction (after Kumagai and Oba) uses a static permittivity of 8.6.", "Where La has a partly filled d or f shell, its levels are less sure, since its structures and spins come from semilocal functionals, and a hybrid too can misplace such a shell.", "Only the nearest neighbours are listed, so longer bonds may be left out.", "The remaining notes are on the crystal's structure and ground state.", "The gap in r²SCAN is typically 20 to 30% too narrow, by our tests."], "caution": "Some of these results are doubtful; see the notes after them.", "values": {"host_band_gap_eV": 7.07, "stable_charges": null, "transition_levels": [{"charges": "+1/0", "above_valence_band_eV": null, "below_conduction_band_eV": null}]}, "structure": {"cell": {"a": 11.846}, "sites": [["Ca", "24c", 0.125, 0, 0.25], ["Al", "16a", 0, 0, 0], ["Si", "24d", 0.375, 0, 0.25], ["O", "96h", 0.0383, 0.0451, 0.6512]], "relaxed_in": "r²SCAN", "starting_structure": "a measured one from the Crystallography Open Database"}, "ground_state": {"method": "r²SCAN", "program": "our DFT code", "energy_above_hull_meV_per_atom": 0, "magnetic_order": "none"}, "notes_on_the_results": {"notes": ["VASP then ran HSE06 on three of the defect's structures and on the perfect cell, with the atoms held. Those are the states that were stable in r²SCAN or might become so, with any other spin that lay lowest in PBEsol but that neither of the two could hold, and the hybrid hasn't tested any other charge. The valence-band top is the perfect cell's highest level, moved by r²SCAN's step from its k-point to the true top, and the gap of 7.1 eV is HSE06's by our DFT code.", "The study in r²SCAN has these doubts. At a charge of 0 the electron settles on La, whose empty 4f levels r²SCAN puts too low, so that charge's energy and levels aren't settled. Whether a charge more negative than 0 is stable isn't known, since that turns on an energy that this method can't give. The hybrid ran only on its structures, so a level beside a charge of 0 isn't settled here either.", "As the Fermi level rises through the gap, the defect's charge seems to go from +1 to 0. (+1/0) isn't settled, and came out 6.01 eV above the valence-band top and 1.05 eV below the conduction-band bottom. No negative state was found to be stable in the gap (though the crossing (0/−1) lies only 0.06 eV inside the conduction band).", "Counting from the valence-band top, the study from r²SCAN's energies, in the same gap, has (+1/0) at 5.98 eV; (0/−1) at 7.04 eV. Not all of that study's levels are settled.", "At a charge of +1, it has 8 O at 2.39 to 2.50 Å, where Ca had 8 O at 2.32 to 2.49 Å. At a charge of 0, with one unpaired electron and 65% of the atoms' spin on one La, it has 8 O at 2.42 to 2.55 Å, where Ca had 8 O at 2.32 to 2.49 Å.", "HSE06 often makes so wide a gap too narrow, by a few tenths of an eV or, in the widest, by over 2 eV, so levels may lie further from one edge or both than is given, and one just inside the true gap may be missed."], "on_the_method": {"known_error": "Twenty donors' levels were 0.13 eV from measured ones on average, but the eight deeper than 0.1 eV were 0.3 off and the worst 1.2."}}, "run_times": {"this_property": ["Our DFT code, r²SCAN single point (80 atoms, 3×3×3 k-mesh): 8 s on 16 vCPUs (AMD EPYC).", "Our DFT code, HSE06 single point (80 atoms, 2×2×2 k-mesh): 2.9 min on 16 vCPUs (AMD EPYC).", "Our DFT code, r²SCAN single point with band energies (80 atoms, 3×3×3 k-mesh, bands at 4 k-points): 12 s on 16 vCPUs (AMD EPYC).", "Our DFT code, r²SCAN DFPT Γ-point phonons, permittivity and Born charges with their ground state (80 atoms, 3×3×3 k-mesh, further k-points of its own for the field's response): 9.0 min on 16 vCPUs (Intel Xeon).", "pydefect, finite-size charge corrections, 12 runs: 1 to 3 s each on 4 vCPUs, summing to 25 s.", "Its runs, timed or not, include those on the perfect crystal, and the semilocal search for the defect's structures."]}}